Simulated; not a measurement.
{"formula": "AgAuTe", "space_group": "C2/m", "property": "plasma frequency and Fermi velocity", "method": {"name": "r²SCAN+rVV10", "program": "The DFT code and BoltzTraP2 26.3.1", "known_error": "In our tests on 28 metals, its plasma frequencies missed the measured ones by 13% in the median and were mostly too high, most of all in the magnets Fe and FeSn, at 1.7 and 2.6 times the measured."}, "notes": ["BoltzTraP2 interpolated the bands from 418 irreducible k-points. The sums over the Fermi surface are at 300 K, without spin–orbit coupling. The plasma frequency is Drude's, unscreened. All electrons are taken to have one mean free path λ, which isn't calculated. Correlations that make electrons heavier are left out."], "values": {"plasma_frequency_eV": 2.04, "rms_fermi_velocity_1e5_m_per_s": 5.9, "resistivity_times_mean_free_path_1e-16_ohm_m2": 76.3, "lowest_plasma_frequency_eV": 1.89, "highest_plasma_frequency_eV": 2.25, "resistivity_times_mean_free_path_along_best_axis_1e-16_ohm_m2": 61.1, "resistivity_times_mean_free_path_along_worst_axis_1e-16_ohm_m2": 88.0}, "structure": {"cell": {"a": 7.625, "b": 6.922, "c": 5.579, "beta": 99.86}, "sites": [["Ag", "4i", 0.0503, 0, 0.2596], ["Au", "4e", 0.25, 0.25, 0], ["Te", "4i", 0.3185, 0, 0.6746]], "relaxed_in": "r²SCAN+rVV10", "starting_structure": "a calculated one from the Alexandria database"}, "ground_state": {"method": "r²SCAN+rVV10", "program": "dft", "energy_above_hull_meV_per_atom": 21, "magnetic_order": "none"}, "notes_on_the_results": {"notes": ["The plasma frequency is 2.25 eV normal to the bc plane, 1.95 along c and 1.89 along b, with a root mean square of 2.04. On their own k-mesh, these sums have 0.11 states per eV and atom at the Fermi level.", "The resistivity times λ is 61.1 × 10⁻¹⁶ Ω m² at 7° from [101], 86.3 at 23° from c and 88.0 along b, with a harmonic mean of 76.3.", "The remaining notes are on the crystal's structure and ground state.", "The crystal's relaxation began in space group P2_1/c with 12 atoms in the primitive cell, and ended within 0.03 Å of the higher symmetry of space group C2/m."]}, "run_times": {"this_property": ["r²SCAN+rVV10 single point with band energies, 3 runs (6 atoms, 320 k-points): from 10 s (bands at 152 k-points) to 14 s (bands at 418 k-points) on 16 vCPUs (AMD EPYC), summing to 36 s.", "BoltzTraP2, band interpolation and Boltzmann transport, 2 runs (6 atoms, 2 bands): 4 s (152 irreducible k-points) and 4 s (418 irreducible k-points) on 4 vCPUs (Intel Xeon).", "Together these used 10 vCPU-minutes."]}}